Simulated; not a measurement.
{"step": "RhCl(CO)2* → RhCl(CO)* + CO*", "face": "RhAl(110)", "about": "Part of a network of reactions for the thermal atomic layer deposition of RhAl on itself. The slab was cut from the crystal at rev-vdW-DF2's lattice (a = 2.990 Å), and is 6.4 Å thick, with its lowest 50% of atoms held and Al and Rh outermost. In rev-vdW-DF2 it had the lowest surface energy of 8 endings of 5 low-index faces that aren't polar, each in its smallest cell, at chemical potentials midway between those of the film's equilibria with its two neighbouring solids. In rev-vdW-DF2's tests of this slab with Cl, CO and an adatom, a finer k-mesh than the energies' moved an energy of adsorption by up to 0.04 eV (2.3%), a wider cell (where the site was the same) by 0.009 eV (0.5%), and more held layers by 0.06 eV (3.7%), where the percentages are of those energies' mean size.", "method": "Plane-wave PAW DFT in our DFT code. rev-vdW-DF2 made the structures and vibrations, from starts that learned potentials proposed, and r²SCAN+rVV10, optB88-vdW and RPBE are single points on those structures. optB88-vdW is close kin to rev-vdW-DF2, so their agreement shows little, and RPBE has no dispersion, so it binds large fragments too weakly. A star marks what is adsorbed. Each fragment is alone in its cell on a clean face, where a film that grows is crowded and rough. Energies are electronic, with no zero-point energy unless they say so. The slab is Al32Rh32, with its lowest 32 atoms held, in a cell of 1.01 nm² by 22.5 Å, with a dipole correction. Its k-mesh is 2×2 shifted for structures and 3×3 for energies, which are extrapolated from a Gaussian smearing of 0.2 eV. Each energy had a search for lower electronic states. rev-vdW-DF2's also tested for a magnet, and the other methods have spin only where it found one. Wavenumbers are with the slab held still, so by the reduced mass the stretch of a bond to one of its atoms is too low, by up to about half where that atom is much the lighter. Reactants and products are each at their lowest found, and apart, from runs that aren't among those timed here. For a metal complex that any cycle doses, a whole silane, H2, O2, O3 and N2O, that is only among the forms in which it lands from the gas. Free molecules and solids were relaxed in rev-vdW-DF2 too, in cells and meshes of their own, and each method has one cutoff for them and the slab. Atoms count as bonded within 1.22 times the sum of their covalent radii plus 0.1 Å, and hollows of different stacking aren't told apart.", "search": "The learned potential PET-MAD began 18 scans and 40 guesses with the bonds half made, and refined the lowest, which it also tried at 24 other places. Another learned potential climbed from 32 copies of the lowest tops. DFT tried 2 of the lowest paths, and a lower one may exist. Moves between sites and conformers are taken to be faster than the step. One calculator jumped between all these structures, which is the likely cause of any warning on its trajectory's energy.", "known_errors": ["Against 15 barriers of small molecules on Ru, Rh, Ir and NiAl, derived from measurements (three are those of functionals that match molecular beams, one of them RPBE), the mean absolute error was 0.41 eV (46% of the mean size) in rev-vdW-DF2, 0.50 (55%) in r²SCAN+rVV10, 0.35 (39%) in optB88-vdW and 0.16 (18%) in RPBE. On average rev-vdW-DF2 put the 7 from the gas 0.56 eV (77%) too low, the 5 splittings on the surface 0.29 eV (31%) too low and the 3 recombinations 0.28 eV (22%) too high. In rev-vdW-DF2, 29 differences between them of over 0.2 eV (0.87 on average) were 58% off, and 86% had the right sign. So rev-vdW-DF2 missed our pass mark (0.2 eV and 25%, with differences under 50% off and 85% right in sign). RPBE met it. Trends between faces are barely tested. No measured case had a halogen, a precursor or a large ligand, or was on Mo or a silicide.", "In all 26 whole reactions that were checked against tabulated enthalpies (of metal halides, carbonyls and RuO₄), all four methods put the way from the gaseous precursor to the film too far uphill, by a mean 1.6 to 1.9 eV a molecule (47% to 57% of the mean size). Their spread doesn't show this error, and how it's shared among the steps is unknown.", "A random 162 steps were searched again on PET-MAD alone, about three times as hard and from another seed. In rev-vdW-DF2 its top was over 0.1 eV lower (about 14% of a typical barrier) in 24, and that much higher in 11. Only 10 of the lower ones were converged saddles that lead to the products, and those were at most 0.5 eV lower.", "As a test of the program alone, VASP made r²SCAN+rVV10 single points on the same structures for 1099 steps of smaller fragments without spin. Its barriers differed from our DFT code's by a mean 0.004 eV (0.6% of their mean size), and by at most 0.03."], "outcome": "The top is a saddle that was converged on DFT's forces, with a negative curvature along its mode. DFT relaxations from its two sides gave the structures before and after it. Those could stop at 0.05 eV/Å, so either may be a shelf and no true minimum.", "top_above_the_reactants_eV": {"rev-vdW-DF2": 0.19, "r²SCAN+rVV10": 0.21, "optB88-vdW": 0.18, "RPBE": 0.19, "range": "0.03 eV, 16% of their mean size (0.03 eV without RPBE)"}, "top_above_the_free_molecule_eV": {"rev-vdW-DF2": -3.15, "r²SCAN+rVV10": -3.49, "optB88-vdW": -3.11, "RPBE": -1.68, "range": "1.81 eV, 63% of their mean size (0.38 eV without RPBE)", "signs": "agree"}, "reaction_energy_eV": {"rev-vdW-DF2": -0.68, "r²SCAN+rVV10": -0.71, "optB88-vdW": -0.7, "RPBE": -0.82, "range": "0.14 eV, 19% of their mean size (0.03 eV without RPBE)", "signs": "agree"}, "rates": {"about": "By transition-state theory, at kT/h over the highest in free energy of the top and the two sides, with no tunnelling, diffusion or count of equivalent paths. Where two fragments meet, a constant is per site, and is to be multiplied by both coverages. The adsorbate's atoms vibrate harmonically on a rigid slab, with imaginary modes and those under 50 cm⁻¹ raised to that, which understates the entropy of what is loosely bound.", "°C": [200, 300, 400], "forward": {"rev-vdW-DF2_zero_point_change_to_the_top_eV": -0.02, "rev-vdW-DF2_prefactor_over_the_top_at_300_°C_per_s": "6.7e+12", "log10_rate_constant_per_s": {"rev-vdW-DF2": [11.0, 11.3, 11.6], "r²SCAN+rVV10": [10.8, 11.2, 11.4], "optB88-vdW": [11.1, 11.5, 11.7], "RPBE": [11.0, 11.4, 11.6], "range": [0.3, 0.3, 0.3], "range_without_RPBE": [0.3, 0.3, 0.3]}}, "backward": {"rev-vdW-DF2_zero_point_change_to_the_top_eV": -0.02, "rev-vdW-DF2_prefactor_over_the_top_at_300_°C_per_s": "1.7e+12", "log10_rate_constant_per_s": {"rev-vdW-DF2": [3.2, 4.8, 5.9], "r²SCAN+rVV10": [2.6, 4.3, 5.5], "optB88-vdW": [3.1, 4.7, 5.8], "RPBE": [1.7, 3.5, 4.8], "range": [1.5, 1.3, 1.1], "range_without_RPBE": [0.6, 0.5, 0.4]}}, "from_the_gas": {"about": "Of an ideal gas that is trapped at every collision, and then either leaves or takes this step, on 15 sites a nm².", "collisions_per_site_and_s_at_10_Pa": [5800.0, 5300.0, 4900.0], "log10_chance_per_collision": {"rev-vdW-DF2": [0.0, 0.0, 0.0], "r²SCAN+rVV10": [0.0, 0.0, 0.0], "optB88-vdW": [0.0, 0.0, 0.0], "RPBE": [0.0, 0.0, 0.0], "range": [0.0, 0.0, 0.0], "range_without_RPBE": [0.0, 0.0, 0.0]}}}, "in_rev-vdW-DF2": {"apart": {"RhCl(CO)2*": "Rh to 1 Al and 2 Rh; C to 1 Rh (×2); Cl to 1 Al and 1 Rh", "RhCl(CO)*": "Rh to 2 Al and 2 Rh; C to 1 Rh; Cl to 1 Rh", "CO*": "C to 1 Rh"}, "along_the_path": {"before": {"eV_against_the_top_on_the_structures_mesh": -0.19, "parting_Rh1–C4_Å": 2.02, "bonded": "Rh to 1 Al and 2 Rh; C to 1 Rh (×2); Cl to 1 Al and 1 Rh"}, "top": {"eV_against_the_top_on_the_structures_mesh": 0.0, "parting_Rh1–C4_Å": 2.32, "bonded": "Rh to 2 Al and 1 Rh; C to 1 Rh (×2); Cl to 1 Rh"}, "after": {"eV_against_the_top_on_the_structures_mesh": -0.74, "parting_Rh1–C4_Å": 3.78, "bonded": "Rh to 2 Al and 2 Rh; C to 1 Rh (×2); Cl to 1 Rh"}}, "at_the_top": {"bonds_to_the_slab_Å": {"Rh1–Al(s)": [2.32, 2.96], "Rh1–Rh(s)": [2.73], "C2–Rh(s)": [2.05], "C4–Rh(s)": [1.96], "Cl6–Rh(s)": [2.55]}, "own_bonds_Å": {"Rh1–C2": 1.95, "C2–O3": 1.18, "Rh1–C4": 2.32, "C4–O5": 1.17, "Rh1–Cl6": 2.46}, "bader_charge_e": -1.25, "bader_charges_e": {"Rh1": -0.23, "C2": 0.8, "O3": -1.09, "C4": 0.86, "O5": -1.09, "Cl6": -0.49}, "work_function_eV": {"clean": 5.05, "with_it": 5.5}, "d_band_centre_of_the_bonded_atoms_when_clean_eV": -1.61, "largest_move_of_a_slab_atom_Å": 0.29, "wavenumbers_cm-1": "93i 48 58 75 95 100 167 174 203 231 240 356 383 394 425 501 1804 1873", "structure_Å": "Rh1 0.00 0.00 1.86; C2 -0.72 1.80 1.97; O3 -0.92 2.52 2.89; C4 -2.18 -0.80 1.92; O5 -2.44 -0.93 3.05; Cl6 0.78 -2.31 2.22; Al(s) 1.74 1.57 0.05; Al(s) 0.06 -0.86 -0.29; Rh(s) -0.89 1.70 -0.07; Rh(s) -2.55 -0.82 0.00; Rh(s) 0.95 -3.28 -0.13"}}, "doubts": ["Some of these results are doubtful; see the notes after them."], "notes_on_the_results": {"doubts": ["On PET-MAD the molecule broke as it landed in 31 of 112 tries, so it probably also has a faster way to split than this one."]}, "run_times": ["a search for a fragment's poses with the learned potential PET-MAD (70 atoms): 886 s on 16 vCPUs (AMD EPYC).", "a search for a step's saddles with the learned potential PET-MAD (70 atoms): 1,008 s on 16 vCPUs (AMD EPYC).", "rev-vdW-DF2 search for a saddle and its ends in our DFT code, with the learned potential PET-MAD choosing the steps (70 atoms): 427 s on 16 vCPUs (AMD EPYC).", "rev-vdW-DF2 relaxation of a slab in our DFT code (64 atoms): 21 s on 16 vCPUs (AMD EPYC).", "rev-vdW-DF2 single point on a slab in our DFT code, with a search for lower electronic states, 3 runs (64 to 70 atoms): 12 to 174 s each on 16 vCPUs (AMD EPYC).", "r²SCAN+rVV10 single point on a slab in our DFT code, with a search for lower electronic states, 2 runs (64 to 70 atoms): 55 to 78 s each on 16 vCPUs (AMD EPYC).", "optB88-vdW single point on a slab in our DFT code, with a search for lower electronic states, 2 runs (64 to 70 atoms): 19 to 25 s each on 16 vCPUs (AMD EPYC).", "RPBE single point on a slab in our DFT code, with a search for lower electronic states, 2 runs (64 to 70 atoms): 16 to 39 s each on 16 vCPUs (AMD EPYC, Intel Xeon).", "searches for saddles and their ends with a learned potential, and not DFT (70 atoms): 37 s on one shared H100.", "rev-vdW-DF2 force constants of an adsorbate by finite differences in our DFT code (70 atoms): 587 s on 16 vCPUs (Intel Xeon)."]}